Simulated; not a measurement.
{"material": "P4/mbm Nb₃B₂(100) on I4₁md NbP(101)", "family": "joints between two conductors", "design": {"substrate": "NbP", "film": "Nb3B2", "fit": 1}, "method": "One abrupt interface between two stoichiometric slabs in vacuum, at 0 K, with the film strained to the substrate. Indices are on the axes of each space group's standard setting. Each crystal was relaxed beforehand in r²SCAN+rVV10 in VASP. The learned potential PET-MAD ranked its faces and endings, and with D3 chose the arrangement, and but for magnetic metals and some other magnets set the film's thinning and inner displacements and each slab's far face, which DFT holds as they are. r²SCAN+rVV10 in our DFT code (PAW, 480 eV, dipole correction) relaxed up to 6 Å on each side of the interface, and the same atoms of each slab alone, for up to three pairs of endings. The values are those of the pair with the highest work of separation less the cost of its two cuts, which is the potential's less what the bare slabs gain in DFT.", "check_against_measurements": {"summary": "The works were compared with published values for 30 pairs. The 6 pairs of solid elements, whose values rest on estimated surface energies, were 0.27 J/m² off (root mean square), but the 24 of a metal on a carbide, nitride or boride, mostly measured as liquid drops and then raised by 28% (the median by which the solid metals' calculated surface energies exceed their liquids' measured surface tensions), were 1.3 J/m² too high on average, and their differences hardly beat predicting none (1.15 against 1.26 J/m²). The work functions of 41 faces, nearly all of elements, were 0.31 eV off, and 0.11 eV too low on average. Works between other compounds, and the distance, are unchecked. About a fifth of the library was added after this comparison: most of its magnets, ordered alloys and semimetals, every crystal of over 24 atoms, and those with Pr, Nd or a noble gas.", "properties": {"work of separation": {"bar": "missed, with an error in a change of 1.18 J/m², against a bar of 0.45 and 1.44 for predicting no change", "least_change_taken_as_resolved": "1.45 J/m²"}, "contact potential": {"bar": "missed, with an error in a change of 0.41 eV, against a bar of 0.30 and 0.82 for predicting no change", "least_change_taken_as_resolved": "0.45 eV"}}}, "warnings": ["Nothing tests how far the two crystals would react in time, or whether this interface could be grown. Other faces, endings or oxygen contents can give very different values."], "substrate": {"formula": "NbP", "space_group": "I4_1md", "lattice_lengths_A": [3.334, 3.334, 11.399], "face": "(101)", "cells_in_the_ending": 1, "outer_planes_before_relaxing": "P, Nb at 0.5 Å, Nb at 1.3 Å, P at 2.4 Å", "on_the_relaxed_bare_face": "each element's outermost atom lies at a depth of 0.0 Å for P and 0.5 Å for Nb", "bare_work_function_eV": 4.49}, "film": {"formula": "Nb3B2", "space_group": "P4/mbm", "lattice_lengths_A": [6.195, 6.195, 3.289], "face": "(100)", "cells_in_the_ending": 1, "outer_planes_before_relaxing": "Nb, B at 0.5 Å, Nb at 1.1 Å, B at 1.8 Å", "on_the_relaxed_bare_face": "each element's outermost atom lies at a depth of 0.0 Å for Nb and 0.5 Å for B", "note": "The lattice lengths are the unstrained crystal's, and the bare levels the strained film's.", "bare_work_function_eV": 3.91}, "fit": "2 cells of Nb₃B₂(100) on 2 of NbP(101), with [001] along [010], in 39.6 Å² and 72 atoms; the film is strained by +1.4% and −4.2% in the plane and +0.5% along its normal", "values": {"work_of_separation_J_per_m2": 4.79, "shortest_distance_across_A": 2.35, "contact_potential_eV": -0.59}, "standard_errors": {}, "definitions": {"work_of_separation_J_per_m2": "The energy to part the interface into two relaxed slabs, with the film still strained.", "shortest_distance_across_A": "The shortest distance between an atom of the substrate and one of the film.", "contact_potential_eV": "The film's work function less the substrate's, on the bare faces that join."}, "search": ["the learned potential PET-MAD, with D3's dispersion, relaxed 96 placings of 6 pairs of endings, and has a work of separation of 5.24 J/m² for this one", "NbP ends, before relaxing and in one cell of its face, in P, Nb at 0.5 Å, Nb at 1.3 Å, P at 2.4 Å", "Nb₃B₂ ends, before relaxing and in one cell of its face, in Nb, B at 0.5 Å, Nb at 1.1 Å, B at 1.8 Å"], "other_endings": ["in the same DFT with Nb₃B₂ ending in Nb, B at 0.7 Å, Nb at 1.1 Å, Nb at 2.0 Å, which ranks 0.32 J/m² behind: contact potential −1.07 eV and work of separation 4.89 J/m², with a bare work function of 3.42 eV for Nb₃B₂ and B–P nearest across (its joined cell's furthest atom, of P, moved 0.36 Å)", "in the same DFT with Nb₃B₂ ending in B, Nb at 0.5 Å, Nb at 1.3 Å, B at 1.8 Å, which ranks 0.68 J/m² behind: contact potential −0.02 eV and work of separation 4.51 J/m², with a bare work function of 4.47 eV for Nb₃B₂ and B–Nb nearest across (its joined cell's furthest atom, of B, moved 0.40 Å)"], "bonding": "shortest distance across 2.35 Å (B–Nb, the film's atom first); contacts within 1.17 times their covalent radii and 0.7 Å of both atoms' shortest: B–Nb 7.6 per nm² at 2.35–2.58 Å, Nb–P 15.2 per nm² at 2.50–2.66 Å, Nb–Nb 10.1 per nm² at 2.85–3.06 Å", "structure": {"cell_A": [[3.334, 0.0, 0.0], [0.0, 11.876, 0.0], [0.0, 0.0, 38.4]], "symbols": "P Nb Nb P P Nb Nb P P Nb Nb P P Nb Nb P P Nb Nb P P Nb Nb P P Nb Nb P P Nb Nb P Nb B Nb B Nb Nb B Nb B Nb Nb B Nb B Nb Nb B Nb B Nb Nb B Nb B Nb Nb B Nb B Nb Nb B Nb B Nb Nb B Nb B Nb", "substrate_atoms": 32, "positions_from_the_learned_potential_A": [[1.66, 1.77, 6.97], [0.0, 5.63, 8.18], [3.33, 2.3, 8.82], [1.67, 4.17, 9.33], [1.67, 0.98, 10.21], [0.0, 4.6, 11.24], [0.0, 1.41, 12.05], [1.67, 3.23, 12.58], [1.67, 0.03, 13.38], [0.0, 3.66, 14.36], [0.0, 0.37, 15.27], [1.67, 2.21, 15.55], [0.0, 5.04, 16.51], [0.0, 2.72, 17.29], [1.67, 5.15, 18.41], [1.67, 1.73, 18.75], [3.32, 7.71, 6.97], [1.67, 11.57, 8.18], [1.67, 8.24, 8.82], [0.0, 10.11, 9.33], [3.33, 6.92, 10.21], [1.67, 10.54, 11.24], [1.67, 7.35, 12.05], [0.0, 9.17, 12.58], [0.0, 5.97, 13.38], [1.67, 9.62, 14.52], [1.67, 6.44, 15.23], [0.0, 8.25, 15.85], [1.67, 10.98, 16.82], [1.67, 8.58, 17.73], [0.0, 11.61, 18.83], [0.0, 6.96, 18.9], [0.0, 6.18, 31.43], [1.67, 1.7, 30.92], [1.67, 4.08, 30.63], [1.67, 6.37, 29.74], [0.0, 2.2, 29.31], [0.0, 5.16, 28.47], [1.67, 3.47, 28.02], [1.67, 7.07, 27.36], [1.67, 4.74, 26.71], [0.0, 3.04, 26.27], [0.0, 6.01, 25.37], [1.67, 1.77, 24.93], [1.67, 4.11, 24.29], [1.67, 6.45, 23.59], [0.0, 2.19, 23.19], [3.33, 5.17, 22.33], [1.67, 3.43, 21.91], [1.67, 7.02, 20.92], [1.67, 4.68, 20.72], [0.0, 3.14, 20.18], [0.0, 0.24, 31.43], [1.67, 7.63, 30.92], [1.67, 10.02, 30.63], [1.67, 0.43, 29.74], [0.0, 8.13, 29.31], [0.0, 11.1, 28.47], [1.67, 9.41, 28.02], [1.67, 1.13, 27.36], [1.67, 10.68, 26.71], [0.0, 8.98, 26.27], [0.0, 0.07, 25.37], [1.67, 7.71, 24.9], [1.67, 10.03, 24.26], [1.67, 0.5, 23.62], [0.0, 8.13, 23.14], [0.0, 11.13, 22.3], [1.67, 9.38, 21.8], [1.67, 1.1, 21.15], [1.67, 10.71, 20.58], [0.0, 9.12, 20.18]], "relaxed_positions_A": [[1.66, 1.77, 6.97], [0.0, 5.63, 8.18], [3.33, 2.3, 8.82], [1.67, 4.17, 9.33], [1.67, 0.98, 10.21], [0.0, 4.6, 11.24], [0.0, 1.41, 12.05], [1.67, 3.23, 12.58], [1.67, 0.03, 13.38], [0.0, 3.67, 14.37], [0.0, 0.38, 15.29], [1.67, 2.23, 15.57], [0.0, 5.04, 16.52], [0.0, 2.73, 17.32], [1.67, 5.19, 18.43], [1.67, 1.71, 18.77], [3.32, 7.71, 6.97], [1.67, 11.57, 8.18], [1.67, 8.24, 8.82], [0.0, 10.11, 9.33], [3.33, 6.92, 10.21], [1.67, 10.54, 11.24], [1.67, 7.35, 12.05], [0.0, 9.17, 12.58], [0.0, 5.97, 13.38], [1.67, 9.62, 14.51], [1.67, 6.43, 15.24], [0.0, 8.25, 15.84], [1.67, 10.97, 16.81], [1.67, 8.57, 17.74], [0.0, 11.58, 18.82], [0.0, 6.99, 18.9], [0.0, 6.19, 31.5], [1.67, 1.7, 31.0], [1.67, 4.09, 30.71], [1.67, 6.37, 29.82], [-0.0, 2.2, 29.39], [0.0, 5.17, 28.55], [1.67, 3.48, 28.09], [1.67, 7.07, 27.43], [1.67, 4.74, 26.79], [0.0, 3.04, 26.34], [0.0, 6.02, 25.44], [1.67, 1.77, 24.98], [1.67, 4.12, 24.35], [1.67, 6.47, 23.64], [0.0, 2.2, 23.25], [3.33, 5.19, 22.37], [1.67, 3.46, 21.96], [1.67, 7.04, 20.96], [1.67, 4.7, 20.73], [0.0, 3.13, 20.23], [0.0, 0.25, 31.5], [1.67, 7.64, 31.0], [1.67, 10.03, 30.71], [1.67, 0.43, 29.82], [-0.0, 8.14, 29.39], [0.0, 11.11, 28.55], [1.67, 9.42, 28.09], [1.67, 1.13, 27.43], [1.67, 10.68, 26.79], [0.0, 8.98, 26.34], [0.0, 0.08, 25.44], [1.67, 7.72, 24.95], [1.67, 10.05, 24.33], [1.67, 0.52, 23.67], [0.0, 8.13, 23.2], [0.0, 11.15, 22.34], [1.67, 9.4, 21.88], [1.67, 1.12, 21.2], [1.67, 10.71, 20.59], [0.0, 9.11, 20.25]], "largest_force_eV_per_A": 0.025}, "run_times": ["structure search with the learned potential PET-MAD and D3 (72 atoms): 231 s on 16 vCPUs (AMD EPYC).", "r²SCAN+rVV10 relaxation of a slab in our DFT code, 7 runs (32 to 72 atoms): 50 to 150 s each on 16 vCPUs (AMD EPYC, Intel Xeon).", "r²SCAN+rVV10 single point of a slab in our DFT code, 7 runs (32 to 72 atoms): 38 to 255 s each on 16 vCPUs (AMD EPYC, Intel Xeon)."]}